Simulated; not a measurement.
{"formula": "Ca3Pd2Au2Ge4", "space_group": "Immm", "property": "optical response and colour of a metal", "method": {"name": "r²SCAN", "program": "dft", "known_error": "In our tests on 21 metals, its reflectance near 633 nm missed the measured one by 4 percentage points in the median, but by 19 to 28 in copper, TiN and AuAl₂, and in an earlier test by 38 in VN."}, "notes": ["The spectrum is that of independent particles, without local fields or spin–orbit coupling. The free electrons' damping isn't calculated, but taken as 0.1 eV. The transitions between bands are smeared by 0.1 eV, and their lifetimes, which would smooth peaks and dips, are left out.", "A reflectance is a flat surface's at normal incidence, and the colour is that of its mirror reflection in daylight. They and ε are means over polarisations. The film is free-standing and has that mean ε, and the sunlight is AM1.5G. The sphere is far smaller than the wavelength, and a value for a range is a mean over photon energy.", "The lowest plasmon is taken as the first energy at which ε₁ rises through zero with an ε₂ under 2, or under 5 if that zero is sharp. The strongest peak of energy loss can lie far higher. Over 8 eV ε₁ often grazes zero, so the plasmon can be many eV wide, and another zero could have counted. Its energy hasn't been tested against measurement."], "structure": {"cell": {"a": 4.256, "b": 4.38, "c": 24.786}, "sites": [["Ca", "2a", 0, 0, 0], ["Ca", "4j", 0.5, 0, 0.3517], ["Pd", "4i", 0, 0, 0.2507], ["Au", "4j", 0.5, 0, 0.0977], ["Ge", "4i", 0, 0, 0.4512], ["Ge", "4j", 0.5, 0, 0.1991]], "relaxed_in": "r²SCAN", "starting_structure": "a calculated one from the Open Quantum Materials Database"}, "values": {"unscreened_plasma_energy_of_free_electrons_eV": 4.23, "least_unscreened_plasma_energy_over_polarisations_eV": 3.15, "polarisation_of_plasmon_and_onset": "along a", "lowest_plasmon_eV": 12.63, "interband_onset_eV": null, "reflectance_percent": {"450 nm": 42, "550 nm": 47, "633 nm": 47, "650 nm": 48}, "permittivity_at_633_nm": {"ε1": -4.5, "ε2": 9.4}, "interband_ε2": {"0.5 eV": 44, "0.75 eV": 37, "1 eV": 29, "1.25 eV": 26, "1.5 eV": 18, "2 eV": 9.2, "3 eV": 7.4, "5 eV": 7.4}, "plasmonic_quality_−ε1/ε2_at_633_nm": 0.47, "colour_CIELAB": {"L*": 74, "a*": -1, "b*": 5, "C*": 5}, "sunlight_absorbed_by_an_opaque_piece_percent": 42, "daylight_through_a_10_nm_film_percent": 46, "width_of_hyperbolic_range_eV": 0.22, "absorption_of_a_small_sphere_in_water_um2_per_um3": {"400 to 700 nm": 25, "700 to 1350 nm": 10}, "mean_interband_ε2_from_800_to_2500_nm": 30}, "ground_state": {"method": "r²SCAN", "program": "dft", "energy_above_hull_meV_per_atom": 31, "magnetic_order": "none"}, "notes_on_the_results": {"notes": ["The free electrons' plasma energy is 4.23 eV (4.8 along a, 4.6 along b and 3.1 along c). The plasmon is given for light polarised along a, where the crystal conducts best. That polarisation's ε₁ first rises through zero at 1.87 eV, but with an ε₂ of 3.0 that is too damped to count as a plasmon. With such a loss a zero counts only if its width is under a fifth of its energy, and this one's width is 0.39 eV. The lowest zero that is sharp, or has little loss, is the plasmon at 12.63 eV.", "Up to 8 eV, the mean ε₂ of the transitions between bands has a local peak of 8.0 at 4.6 eV. For light polarised along a, the ε₂ of the transitions between bands is already over 1 at 0.3 eV, the lowest energy that is looked at, so no onset is given. A clear window, in which it stays under 1 just above the plasmon, is looked for only where the plasmon lies under 5 eV.", "At 633 nm, by axis, ε is 1.2 + 3.2i along a, −0.47 + 13i along b and −14 + 12i along c. Depending on the polarisation, it reflects 19% along a, 47% along b and 74% along c, a contrast of 55 points.", "Between 0.5 and 5 eV, a small sphere of it in water absorbs with its most prominent peak at 1.71 eV, where its cross-section for each volume is 23 μm² per μm³ and ε is −2.6 + 3.3i for the polarisation that absorbs most. By 5 eV that cross-section has risen further, to 59. The sphere's plasmon needs ε₁ near −3.5 and a small ε₂.", "From 2.43 eV to 2.65 eV the crystal is hyperbolic: ε₁ is negative for one polarisation and positive for another, and in both larger in size than ε₂. The loss matters least at 2.56 eV, where ε is 5.6 + 4.3i along a, 1.0 + 10i along b and −6.3 + 4.8i along c. Its lower end is set by the positive ε₁, and just beyond it ε is 4.0 + 4.1i along a. Its upper end is set by the negative ε₁, and just beyond it ε is −4.6 + 4.7i along c."]}, "run_times": {"this_property": ["r²SCAN single point with independent-particle optics (11 atoms, 256 k-points, 128-point k-mesh for the optics, 175 bands, k·p interpolation between the k-points): 4.5 min on 4 vCPUs (Intel Xeon)."]}}